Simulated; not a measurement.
{"formula": "Cd2TeS", "space_group": "R3m", "property": "Seebeck coefficient against doping and temperature", "of": {"carriers": "electrons"}, "method": {"name": "Boltzmann equation at a constant relaxation time, on HSE06's bands with spin–orbit coupling, as our own script fitted them to its levels and r²SCAN's", "program": "The DFT code and BoltzTraP2 26.3.1", "known_error": "In our tests on 16 doped crystals with gaps under 1 eV in r²SCAN, it missed 66 measured coefficients by 20 μV/K in the median, and nine in ten by under 70."}, "notes": ["BoltzTraP2 interpolated the bands from 131 k-points that symmetry leaves distinct, and misses further points near the edges by about 1 meV.", "The undoped values hang on the gap, and the coefficient above all on the assumption that electrons and holes have the same relaxation time. At 300 and 600 K they hold only for a perfect crystal, since a real one's defects can outnumber so few carriers. At 300 K the coefficient can be tens of μV/K off, since the sums count no state over 18 kT from the Fermi level.", "Each mass is that of one parabolic band with as many electrons and the same conductivity or Seebeck coefficient. Those are of the electrons alone, and count the undoped crystal's own among them.", "The values without an axis are for grains of all orientations side by side.", "While one sign of carrier conducts, the coefficient depends on how the relaxation time changes with energy, and not on its length. The second set of values has scattering in proportion to the density of states, which in doped crystals missed measurements by more, nearly always falling short, and sometimes had the wrong sign.", "The highest power factor is sought among the dopings of 10¹⁷ to 10²¹ per cm³ that give the coefficient the carriers' own sign, and leave the Fermi level within 0.5 eV of the gap.", "Doping only moves the Fermi level in the static crystal's bands, which is crude at 10²¹ per cm³. Phonon drag and polarons are left out, and whether the crystal can be so doped or so heated isn't calculated.", "The remaining notes are on the crystal's structure and ground state.", "The ground state's two gaps alone don't show whether spin–orbit coupling has inverted the bands.", "With spin–orbit coupling a gap in r²SCAN+rVV10 is usually too narrow, unless the bands are inverted, so it needn't be nearer the real one than the gap without."], "caution": "Some of these results are doubtful; see the notes after them.", "values": {"net_doping_per_cm3": [1e+18, 1e+19, 1e+20, 1e+21], "seebeck_coefficient_microvolt_per_K": {"300 K": [-240, -87, -26, null], "600 K": [-332, -155, -52, null], "900 K": [-312, -205, -76, null]}, "seebeck_coefficient_with_scattering_by_density_of_states_microvolt_per_K": {"300 K": [-187, -49, -7, null], "600 K": [-272, -100, -15, null], "900 K": [-303, -142, -27, null]}, "seebeck_coefficient_by_axis_microvolt_per_K": {"a": {"300 K": [-239, -87, -26, null], "600 K": [-331, -154, -52, null], "900 K": [-283, -204, -77, null]}, "c": {"300 K": [-241, -89, -25, null], "600 K": [-335, -157, -51, null], "900 K": [-375, -207, -75, null]}}, "conductivity_over_relaxation_time_1e18_per_ohm_m_s": {"300 K": [0.19, 1.7, 12, null], "600 K": [0.17, 1.6, 12, null], "900 K": [0.2, 1.5, 11, null]}, "conductivity_over_relaxation_time_by_axis_1e18_per_ohm_m_s": {"a": {"300 K": [0.19, 1.7, 12, null], "600 K": [0.17, 1.6, 11, null], "900 K": [0.2, 1.5, 11, null]}, "c": {"300 K": [0.19, 1.7, 12, null], "600 K": [0.17, 1.6, 12, null], "900 K": [0.19, 1.5, 12, null]}}, "undoped_seebeck_coefficient_microvolt_per_K": {"300 K": -357, "600 K": -208, "900 K": -160}, "undoped_seebeck_coefficient_with_scattering_by_density_of_states_microvolt_per_K": {"300 K": -907, "600 K": -491, "900 K": -343}, "undoped_seebeck_coefficient_by_axis_microvolt_per_K": {"a": {"300 K": -149, "600 K": -85, "900 K": -67}, "c": {"300 K": -1031, "600 K": -587, "900 K": -435}}, "undoped_conductivity_over_relaxation_time_1e18_per_ohm_m_s": {"300 K": 1e-05, "600 K": 0.009, "900 K": 0.11}, "undoped_conductivity_over_relaxation_time_by_axis_1e18_per_ohm_m_s": {"a": {"300 K": 1.2e-05, "600 K": 0.01, "900 K": 0.12}, "c": {"300 K": 7.4e-06, "600 K": 0.0066, "900 K": 0.082}}, "undoped_carriers_of_each_sign_per_cm3": {"300 K": 37000000000000.0, "600 K": 3.7e+16, "900 K": 5e+17}, "fermi_level_above_the_conduction_band_bottom_eV": {"300 K": [0.0, 0.11, 0.42, null], "600 K": [-0.07, 0.09, 0.42, null], "900 K": [-0.14, 0.05, 0.4, null]}, "conductivity_mass_in_electron_masses": {"300 K": [0.15, 0.16, 0.24, null], "600 K": [0.16, 0.18, 0.24, null], "900 K": [0.18, 0.19, 0.25, null]}, "seebeck_mass_in_electron_masses": {"300 K": [0.13, 0.14, 0.19, null], "600 K": [0.14, 0.15, 0.19, null], "900 K": [0.15, 0.16, 0.19, null]}, "highest_power_factor_over_relaxation_time_1e10_W_per_m_K2_s": {"300 K": 1.4, "600 K": 3.9, "900 K": 7.2}, "doping_at_that_power_factor_per_cm3": {"300 K": 4e+18, "600 K": 1e+19, "900 K": 3e+19}, "seebeck_coefficient_at_that_power_factor_microvolt_per_K": {"300 K": -134, "600 K": -131, "900 K": -128}, "gap_of_these_bands_eV": 0.59}, "structure": {"cell": {"a": 4.365, "c": 21.5}, "sites": [["Cd", "3a", 0, 0, 0], ["Cd", "3a", 0, 0, 0.4827], ["Te", "3a", 0, 0, 0.6138], ["S", "3a", 0, 0, 0.1175]], "relaxed_in": "r²SCAN+rVV10", "starting_structure": "a calculated one from the Alexandria database"}, "ground_state": {"method": "r²SCAN+rVV10", "program": "dft", "energy_above_hull_meV_per_atom": 52, "magnetic_order": "none"}, "notes_on_the_results": {"notes": ["The bands are r²SCAN's, corrected by a fit to HSE06's own levels at 56 k-points. Near the edges the fit misses a point that is left out of it by about 1 meV, on average.", "The bands have a gap of 0.59 eV, against a gap of 0.22 eV in r²SCAN with spin–orbit coupling.", "Within 0.3 eV of their bottom, the conduction bands have minima at Γ (one valley).", "The undoped crystal's own electrons and holes change the coefficient by 10 μV/K or more up to 10¹⁸ per cm³ at 900 K, and the second set's often at heavier doping and lower temperature too. Those values hang on the gap, and on giving electrons and holes the same relaxation time.", "A null Seebeck coefficient at one doping is where the Fermi level would lie over 0.5 eV beyond the gap, which wasn't calculated.", "The remaining notes are on the crystal's structure and ground state.", "Another structure of this formula, one from Alexandria in space group I-42d, lies 33 meV per atom below the crystal.", "In r²SCAN+rVV10, a gap as narrow as this crystal's is often half the real one, or less."]}, "run_times": {"this_property": ["r²SCAN single point, 2 runs (4 atoms): 6 s (108 k-points) and 10 s (392 k-points) on 4 vCPUs (AMD EPYC).", "r²SCAN single point with band energies, 2 runs (4 atoms, 196 k-points): 8 s (bands at 3 k-points) and 15 s (bands at 98 k-points) on 4 vCPUs (AMD EPYC).", "r²SCAN+SOC single point with band energies, 5 runs (4 atoms, 196 k-points): from 23 s (bands at 8 k-points) to 45 s (bands at 47 k-points) on 4 vCPUs (Intel Xeon), summing to 2.7 min.", "r²SCAN+SOC single point with band energies (4 atoms, 196 k-points, bands at 52 k-points): 15 s on 16 vCPUs (Intel Xeon).", "Gaussian-process model of a hybrid's correction to the bands, 3 runs: 1 s each on 4 vCPUs (Intel Xeon), summing to 3 s.", "HSE06+SOC single point with band energies, 2 runs (4 atoms, 49 k-points, light settings): 2.1 min (bands at 20 k-points) and 2.6 min (bands at 28 k-points) on 16 vCPUs (Intel Xeon).", "BoltzTraP2, band interpolation and Boltzmann transport (4 atoms, 6 bands, 131 irreducible k-points): 10 s on 4 vCPUs (Intel Xeon).", "BoltzTraP2, band interpolation and search for valleys (4 atoms, 6 bands, 131 irreducible k-points): 10 s on 4 vCPUs (Intel Xeon).", "Together these used 93 vCPU-minutes."]}}